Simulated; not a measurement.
{"title": "Diffusion of Co through RhAl, by Rh vacancies", "series": ["Co in intermetallic compounds, on a host atom's site", "Guests in RhAl, on the Rh site"], "method": "Plane-wave PAW DFT in our DFT code, in a neutral periodic cell of the ideal crystal, of fixed size, at 0 K, with no zero-point energy or spin–orbit coupling. The learned potential PET-OMat-S 1.0 proposed starting structures, and gives none of the values. r²SCAN relaxed them with quicker settings: a 2×2×2 k-mesh, a smearing of 0.2 eV, coarser grids, larger cores for a host's late metals, and plane waves that fade out around 390 eV. r²SCAN's energies are single points at those structures, on a 8×8×8 mesh (interpolated from a coarser one) with that cutoff at 510 eV and a search for lower electronic and magnetic states, and are extrapolated from a smearing of 0.1 eV to none. PBEsol, RPBE and optB86b-vdW gave single points on the coarse mesh, with spin only where r²SCAN has moments and with those structures stretched to each one's own lattice, and take r²SCAN's correction for the mesh.", "search": "The potential found 5 forms and tried 31 paths between them. r²SCAN then made 6 relaxations, screened the saddles that could matter by single points, and made 3 climbing-image elastic bands, from bent starts. No saddle's vibrations were calculated. The search allows one vacancy, within 5.4 Å of the guest, and at most one host atom on a wrong site, so it leaves out clusters of vacancies. This is diffusion through the perfect lattice, while in a real film grain boundaries are often much faster.", "definitions": "The migration barrier is the highest saddle of the lowest path found on which the guest can travel without end, over the defect's lowest form. The pair has to travel as a whole, so the vacancy must also get round the guest, or leave it and come back. A binding energy is positive where the two attract. The activation energies are the highest saddle over the lone guest on its site, with and without the cost of making the vacancy, and hold at low temperature while few guests are paired. But where a vacancy costs less than the binding energy, most guests on these sites are paired in equilibrium, so the one with equilibrium vacancies counts from the pair, and equals the migration barrier. Clusters aren't allowed for. A guest that prefers another sort of site has to pay that difference too. A removed host atom goes to a reservoir at either of two limits. Each is where the host meets that pure element (face-centred cubic Rh; face-centred cubic Al) or, if that comes first, where the other element's vacancies cost nothing. Each method has its own limits, which are named as in r²SCAN. These are outer bounds, which ignore antisites, the host's other compounds and any that the guest would form. A relaxation volume is by how much the defect would swell a free crystal, and directions are on the conventional cell's three axes.", "known_errors": "Against measurements, the main method's activation energies with equilibrium vacancies, taken at a pure element's chemical potential or midway between the two and not at these records' narrower limits, were 51% off on average (2.25 eV, and at worst 101% too high, for Mo in MoSi₂) for 10 cases in TiC, ZrC, NbC, NiAl, MoSi₂, TiSi₂, CoSi₂ and TiN, and 9 were too high. That misses our mark for the values. The other functionals erred alike. The cell's size and the search's limits explain a part. The rest, which wasn't tested, is probably that real samples are off stoichiometry, and diffuse by clusters of defects or along boundaries. So diffusion in a real film may be many decades faster. The barrier wasn't checked apart from the other terms. In tests, a final mesh 1.6 times as dense moved 9 barriers by 0.01 eV on average (0.4% of their size, and 0.03 eV at most), and 21 vacancies' formation energies by 0.03 eV on average (1.4% of their size, and 0.13 eV at most). Cells of twice the size moved 14 barriers by 0.09 eV on average (3.0% of their size, and 0.39 eV at most), and 12 vacancies' formation energies by 0.07 eV on average (2.3% of their size, and 0.29 eV at most). VASP in our DFT code's place moved 7 barriers by 0.01 eV on average (0.3% of their size, and 0.02 eV at most), and 4 vacancies' formation energies by 0.01 eV on average (0.3% of their size, and 0.02 eV at most). The search can miss a lower path or form. Of 53 routes that a test searched again, twice as hard and with other potentials, 4 ended with a saddle or a resting form over 0.1 eV lower, and 2 with one that much higher, by up to 23% of the barrier. Binding energies are less sure in proportion. The denser mesh moved 7 of them by 0.03 eV on average (9% of their size, and 0.06 eV at most), and the larger cells moved 10 by 0.04 eV (10%, and 0.14 eV at most).", "doubts": ["Some of these results are doubtful; see the notes after them."], "host": {"name": "RhAl", "structure": "CsCl type", "space_group": "Pm-3m (221)", "r²SCAN lattice constants, Å": [2.979, 2.979, 2.979], "r²SCAN bulk modulus, GPa": 213, "supercell": "108 sites, at least 12.64 Å from their images", "formation energy, eV per atom": {"r²SCAN": -1.16, "PBEsol": -1.09, "RPBE": -1.06, "optB86b-vdW": -1.07}, "r²SCAN mean Bader charges, e": {"Rh": -2.15, "Al": 2.15}, "r²SCAN chemical potentials, in eV from the pure elements'": {"Rh-rich (where Al vacancies cost nothing)": {"Rh": -0.2, "Al": -2.13}, "Al-rich (where Rh vacancies cost nothing)": {"Rh": -1.99, "Al": -0.34}}}, "values": {"migration barrier, eV": {"r²SCAN": 3.6, "PBEsol": 3.56, "RPBE": 3.21, "optB86b-vdW": 3.38}, "vacancy's formation energy, eV": {"against pure Rh": {"r²SCAN": 1.99, "PBEsol": 1.94, "RPBE": 1.82, "optB86b-vdW": 1.85}, "Rh-rich (where Al vacancies cost nothing)": {"r²SCAN": 1.78, "PBEsol": 1.94, "RPBE": 1.59, "optB86b-vdW": 1.73}, "Al-rich (where Rh vacancies cost nothing)": {"r²SCAN": 0.0, "PBEsol": 0.0, "RPBE": 0.0, "optB86b-vdW": 0.0}}, "activation energy with equilibrium vacancies, eV": {"Rh-rich (where Al vacancies cost nothing)": {"r²SCAN": 5.4, "PBEsol": 5.43, "RPBE": 4.74, "optB86b-vdW": 5.04}, "Al-rich (where Rh vacancies cost nothing)": {"r²SCAN": 3.62, "PBEsol": 3.56, "RPBE": 3.21, "optB86b-vdW": 3.38}}, "binding energy of the lowest pair, eV": {"r²SCAN": -0.02, "PBEsol": 0.07, "RPBE": 0.05, "optB86b-vdW": 0.06}, "activation energy at a fixed concentration of vacancies, eV": {"r²SCAN": 3.62, "PBEsol": 3.49, "RPBE": 3.15, "optB86b-vdW": 3.31}, "r²SCAN binding energy of a pair 5.16 Å apart, partly with the quicker settings, eV": -0.07, "the path's highest hop that moves the guest": {"in which": "the guest moves 3.06 Å", "its top over the lowest pair, eV": {"r²SCAN": 3.48, "PBEsol": 3.54, "RPBE": 3.17, "optB86b-vdW": 3.36}}, "directions": "That barrier is for travel in all three dimensions.", "agreement": "r²SCAN, PBEsol, RPBE and optB86b-vdW put the migration barrier from 3.21 to 3.60 eV, a spread of 11% of r²SCAN's value."}, "rates": {"about": "Each is log₁₀ of a rate in s⁻¹, as ν exp(−E/kT) with that functional's energy. ν is 4.2 THz, the frequency in a sine-shaped well of the limiting hop's r²SCAN height, length and mass. That leaves out the entropy and the number of equivalent hops, which can add two or more decades, and an error of 0.1 eV is 0.75 decades at 400 °C.", "one pair's passages over the highest saddle": {"100 °C": {"r²SCAN": -36.0, "PBEsol": -35.4, "RPBE": -30.7, "optB86b-vdW": -33.0}, "400 °C": {"r²SCAN": -14.3, "PBEsol": -14.0, "RPBE": -11.4, "optB86b-vdW": -12.6}, "800 °C": {"r²SCAN": -4.3, "PBEsol": -4.1, "RPBE": -2.4, "optB86b-vdW": -3.2}}}, "the lowest form, in r²SCAN": {"form": "The guest is on a site of Rh, 0.02 Å from its centre. Empty site: Rh (4.2 Å from the guest).", "guest's nearest atoms' distances, Å": {"Al": [2.53, 2.53, 2.53, 2.53, 2.55, 2.55, 2.56, 2.56], "Rh": [2.97, 2.97, 2.97, 2.98, 2.99, 3.0]}, "guest's Bader charge, e": -1.21, "guest's Bader volume, Å³": 16.3, "guest's moment, μB": 1.16, "relaxation volume, Å³": -6.5, "guest's moment in the other methods, μB": {"PBEsol": 0.0, "RPBE": 0.0, "optB86b-vdW": 0.0}, "atoms around the guest (x y z from it, Å)": "Al 1.45 1.46 -1.47; Al -1.47 1.46 1.45; Al 1.45 -1.46 -1.47; Al -1.47 -1.46 1.45; Al -1.48 1.46 -1.48; Al -1.48 -1.46 -1.48; Al 1.51 1.41 1.51; Al 1.51 -1.41 1.51; Rh 2.97 0.00 -0.05; Rh -0.05 0.00 2.97; Rh -0.01 2.97 -0.01; Rh -0.01 -2.98 -0.01; Rh -0.01 0.00 -2.99; Rh -3.00 0.00 -0.01"}, "the highest saddle, in r²SCAN": {"on a hop in which": "an atom of Rh moves 3.04 Å", "that atom's nearest atoms' distances, Å": {"Al": [2.32, 2.32, 2.32, 2.33]}, "guest's nearest atoms' distances, Å": {"Al": [2.53, 2.53, 2.53, 2.53, 2.54, 2.54, 2.54, 2.54], "Rh": [2.96, 2.96, 2.96, 3.01, 3.01]}, "guest's Bader charge, e": -1.44, "guest's Bader volume, Å³": 17.6, "guest's moment, μB": 1.12, "relaxation volume, Å³": -0.2, "guest's moment in the other methods, μB": {"PBEsol": 0.0, "RPBE": 0.0, "optB86b-vdW": 0.0}, "atoms around the guest (x y z from it, Å)": "Al -1.41 1.41 1.55; Al 1.41 1.41 1.55; Al 1.46 1.48 -1.44; Al -1.46 1.48 -1.44; Al -1.47 -1.45 -1.47; Al 1.47 -1.45 -1.47; Al -1.61 -1.45 1.33; Al 1.61 -1.45 1.33; Rh 0.00 -2.96 0.02; Rh 0.00 0.01 -2.96; Rh 0.00 2.96 0.04; Rh 3.01 0.04 0.00; Rh -3.01 0.04 0.00; Rh 0.00 -1.48 3.01"}, "path": {"about": "Energies here are r²SCAN's with the quicker settings, over form A, which is the lowest with the final ones. These hops can be repeated without end, and each round advances the guest by 1.72 Å along [1 1 -1] on average.", "forms": {"A": {"energy, eV": 0.0, "form": "The guest is on a site of Rh, 0.02 Å from its centre. Empty site: Rh (4.2 Å from the guest)."}, "B": {"energy, eV": 0.04, "form": "The guest is on a site of Rh, 0.04 Å from its centre. Empty site: Rh (3.0 Å from the guest)."}}, "hops": [{"from": "A", "to": "B", "in which": "an atom of Rh moves 3.04 Å", "top, eV": 3.5}, {"from": "B", "to": "B", "in which": "the guest moves 3.06 Å", "top, eV": 3.47}, {"from": "B", "to": "A", "in which": "an atom of Rh moves 3.04 Å", "top, eV": 3.5}]}, "notes_on_the_results": {"doubts": ["A host atom's hop limits the path, and atoms can take wrong sites well under its top. Cycles with two host atoms on wrong sites weren't tried, so the barrier is an upper bound."]}, "run_times": ["r²SCAN relaxation of the perfect supercell, in our DFT code (108 atoms): 87 s on 16 vCPUs (AMD EPYC).", "r²SCAN single points at the full cutoff, on the fine mesh with a search for lower electronic states, and on the coarse mesh, in our DFT code, 7 runs (107 to 108 atoms): 34 to 73 s each on one H100.", "single points in PBEsol, RPBE, optB86b-vdW, in our DFT code, 4 runs (107 to 108 atoms): 10 to 93 s each on one H100.", "relaxations of a reference crystal or molecule in each functional, in our DFT code, 8 runs (1 to 2 atoms): 6 to 29 s each on 8 vCPUs (AMD EPYC, Intel Xeon).", "a search for forms and paths with the learned potential PET-OMat-S 1.0, which only proposes structures (107 atoms): 333 s on 8 vCPUs (Intel Xeon).", "a stretch of the search for the lowest path, which is many r²SCAN relaxations and elastic bands, in our DFT code (107 atoms): 123 s on one H100.", "a search for single sites' forms with the learned potential PET-OMat-S 1.0, which only proposes structures, 2 runs (107 to 108 atoms): 60 to 233 s each on 4 vCPUs (AMD EPYC).", "r²SCAN relaxations of one site, in our DFT code, 2 runs (107 to 108 atoms): 32 to 140 s each on 8 vCPUs (AMD EPYC)."]}